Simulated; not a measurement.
{"material": "amorphous Zn₆₁In₁₇Ga₁₃Mg₉ oxide", "family": "amorphous oxide semiconductors", "design": {"base": "Zn", "second": "Ga", "second_percent": 13, "third": "Mg", "third_percent": 9, "fourth": "In", "fourth_percent": 17}, "nominal_atomic_percent": {"Ga": 6.05, "In": 7.91, "Mg": 4.19, "O": 53.49, "Zn": 28.37}, "method": "One cell of this glass, which learned potentials quenched from the melt and DFT then relaxed. One cell's values scatter about the glass's. Springs kept the hot anions from pairing. So fast a quench leaves more disorder than a real glass has, and the composition may really crystallise or unmix. VASP then calculated the cells in r²SCAN+rVV10 at one k-point, without spin. A cell counts as relaxed if no force is over 0.15 eV/Å. A learned potential proposes how the ions follow a strain or a field, and directions in which it slides are pinned. That can leave one cell's modulus a fifth too high. The moduli are Voigt's averages, an upper bound. Neighbours are counted within 1.32 times the cation's usual distance to its three nearest anions, and their means are over the cations. The mean bond length averages each kind of bond's median. The formation energy is from the elements' crystals and molecules, whose runs had their own cutoff and k-meshes, with no correction. The electrons' responses are plain r²SCAN's. ε∞ is from our DFT code, by perturbation theory on a 3×3×3 mesh, with the cells as VASP had relaxed them. The ions' part of κ is VASP's, with Born charges from a finite field at one k-point. The spectrum is VASP's, of independent electrons on a 3×3×3 mesh, with the empty bands raised by HSE06's shift. Tauc's line is fitted where α is 30,000 to 200,000 per cm, and no gap is given where it ends well below the cells' lowest transitions. The index is at 633 nm, from our DFT code's ε∞, with that spectrum's dispersion.", "check_against_measurements": {"summary": "Against measurements on dense films and bulk glasses of oxides and oxynitrides, this method's mean error, and its root-mean-square error in a change, were: density 1% low and 5% (45 cases); Young's modulus 18% low and 21% (29 cases); index 1% high and 3% (34 cases); dielectric constant κ 3% low and 37% (76 cases); Tauc gap 13% low and 23% (31 cases, and 1 with no value). Over amorphous materials of all sorts, they were 1% high and 2% for 50 bond lengths, and 1% high and 13% for 53 coordination numbers. No formation energy or thermal conductivity was compared. Those cases had ε∞ from VASP's finite field at one k-point, so the index and κ with our DFT code's ε∞ haven't been compared with measurements.", "properties": {"density": {"bar": "met", "least_change_taken_as_resolved": "12%"}, "Young's modulus": {"bar": "missed, with an error in a change of 21% (23% among films), against a bar of 11% and 64% for predicting no change", "least_change_taken_as_resolved": "26%"}, "refractive index": {"bar": "missed, with an error in a change of 4.1% among films, against a bar of 3.5% and 19% for predicting no change", "least_change_taken_as_resolved": "7%"}, "dielectric constant κ": {"bar": "missed, with an error in a change of 37% (45% among films), against a bar of 15% and 90% for predicting no change", "least_change_taken_as_resolved": "57%"}, "mean bond length": {"bar": "missed, with an error in a change of 2.7% among films, against a bar of 2% and 22% for predicting no change", "least_change_taken_as_resolved": "4%"}, "mean coordination number": {"bar": "missed, with an error in a change of 13% (15% among films), against a bar of 10% and 69% for predicting no change", "least_change_taken_as_resolved": "17%"}}}, "atoms_in_the_cell": {"Ga": 6, "In": 8, "Mg": 4, "O": 54, "Zn": 29}, "density_g_per_cm3": 5.708, "youngs_modulus_gpa": 104.803, "mean_coordination": 4.553, "mean_bond_length_angstrom": 2.015, "formation_energy_ev_per_atom": -1.773, "static_dielectric_constant": 16.21, "refractive_index": 2.106, "bulk_modulus_gpa": 94.637, "shear_modulus_gpa": 39.836, "electronic_dielectric_constant": 4.178, "hse06_gap_between_levels_at_gamma_ev": 2.258, "failures": [], "structure_from_the_learned_potential": {"cubic_cell_side_angstrom": 10.728, "positions_angstrom": {"Ga": [[1.855, 5.481, 9.784], [8.176, 10.595, 5.496], [6.857, 5.426, 7.302], [8.328, 7.576, 4.013], [5.151, 0.737, 4.604], [2.219, 4.739, 2.138]], "In": [[10.373, 5.327, 7.499], [5.06, 5.906, 4.169], [2.295, 2.601, 7.877], [5.563, 8.386, 6.196], [8.293, 0.193, 9.959], [5.482, 0.507, 7.855], [2.425, 10.668, 9.91], [9.873, 5.673, 0.908]], "Mg": [[2.97, 10.42, 6.226], [2.936, 2.552, 0.017], [8.315, 8.482, 7.997], [0.137, 2.988, 2.833]], "O": [[5.983, 4.331, 8.565], [2.372, 6.045, 0.758], [0.095, 4.878, 9.835], [2.931, 4.064, 9.403], [9.038, 6.11, 4.835], [4.171, 8.594, 10.274], [8.277, 7.023, 2.189], [4.204, 1.92, 3.529], [1.988, 2.979, 1.677], [10.05, 2.284, 1.139], [4.668, 3.406, 0.612], [6.294, 4.777, 5.674], [0.989, 9.79, 0.433], [9.599, 10.021, 8.627], [3.8, 1.366, 8.937], [3.973, 6.954, 5.67], [9.12, 9.232, 4.513], [6.612, 7.187, 7.719], [1.315, 1.735, 9.671], [6.708, 1.94, 1.662], [8.716, 2.19, 9.329], [0.249, 3.335, 7.414], [5.506, 6.292, 0.148], [0.375, 5.068, 2.494], [0.918, 0.411, 3.101], [7.632, 8.681, 9.855], [6.941, 0.467, 4.252], [4.352, 1.231, 6.165], [6.347, 9.441, 1.732], [8.856, 10.395, 1.196], [0.948, 7.778, 3.347], [3.494, 4.699, 3.446], [1.66, 9.094, 5.558], [9.454, 1.018, 6.196], [10.025, 7.403, 7.876], [7.171, 9.741, 6.816], [10.22, 7.607, 0.345], [1.195, 3.133, 4.429], [6.507, 7.65, 4.429], [4.422, 9.726, 4.637], [9.004, 3.214, 3.599], [4.305, 9.437, 7.488], [6.368, 4.758, 2.989], [8.448, 4.555, 7.678], [4.04, 7.454, 2.865], [1.558, 1.003, 6.684], [3.481, 3.84, 6.515], [1.005, 6.08, 5.981], [8.135, 4.578, 0.521], [2.339, 6.567, 8.374], [6.752, 1.981, 7.061], [3.599, 0.637, 0.861], [1.578, 9.343, 8.453], [6.216, 0.378, 9.848]], "Zn": [[0.353, 9.608, 4.145], [8.307, 8.499, 0.938], [7.907, 4.497, 4.39], [4.729, 4.736, 9.945], [7.392, 0.278, 2.368], [0.177, 0.173, 7.623], [3.04, 3.185, 4.688], [5.273, 3.207, 2.466], [0.815, 7.948, 6.808], [7.687, 3.864, 9.498], [5.594, 1.896, 0.039], [10.499, 2.809, 10.033], [6.003, 7.733, 9.661], [3.235, 8.237, 8.566], [5.335, 3.223, 6.727], [5.39, 8.815, 3.194], [5.052, 10.08, 0.504], [0.876, 8.276, 1.566], [6.848, 5.788, 1.441], [8.327, 2.947, 1.822], [0.214, 2.223, 5.678], [3.939, 7.223, 0.973], [8.607, 2.425, 7.341], [2.744, 7.969, 4.315], [2.599, 1.196, 2.518], [0.187, 6.029, 4.206], [2.82, 5.662, 6.622], [10.663, 0.438, 1.406], [0.025, 8.63, 9.523]]}}, "structure_relaxed_by_dft": {"cubic_cell_side_angstrom": 10.686, "positions_angstrom": {"Ga": [[1.805, 5.482, 9.756], [8.164, 10.559, 5.476], [6.815, 5.406, 7.269], [8.313, 7.515, 4.009], [5.149, 0.763, 4.586], [2.186, 4.737, 2.132]], "In": [[10.313, 5.309, 7.454], [5.04, 5.884, 4.151], [2.291, 2.586, 7.846], [5.539, 8.358, 6.17], [8.281, 0.205, 9.945], [5.509, 0.504, 7.828], [2.473, 10.592, 9.887], [9.78, 5.651, 0.903]], "Mg": [[2.983, 10.389, 6.174], [2.913, 2.542, 0.018], [8.284, 8.458, 7.978], [0.132, 2.956, 2.81]], "O": [[5.928, 4.303, 8.521], [2.313, 6.081, 0.769], [0.054, 4.862, 9.788], [2.871, 4.052, 9.374], [9.0, 6.04, 4.859], [4.111, 8.621, 10.229], [8.25, 6.949, 2.184], [4.178, 1.941, 3.531], [1.965, 2.966, 1.669], [10.009, 2.253, 1.121], [4.63, 3.425, 0.602], [6.246, 4.744, 5.64], [1.057, 9.72, 0.472], [9.566, 9.991, 8.601], [3.826, 1.383, 8.929], [3.959, 6.934, 5.661], [9.085, 9.187, 4.482], [6.568, 7.172, 7.693], [1.316, 1.684, 9.622], [6.663, 1.904, 1.626], [8.684, 2.177, 9.293], [0.219, 3.306, 7.385], [5.444, 6.3, 0.13], [0.334, 5.03, 2.46], [0.909, 0.468, 3.129], [7.603, 8.649, 9.826], [6.935, 0.498, 4.232], [4.363, 1.249, 6.163], [6.36, 9.368, 1.73], [8.855, 10.335, 1.212], [0.922, 7.718, 3.345], [3.456, 4.716, 3.442], [1.659, 9.075, 5.535], [9.463, 0.993, 6.166], [9.975, 7.378, 7.845], [7.142, 9.706, 6.793], [10.179, 7.57, 0.334], [1.153, 3.242, 4.422], [6.484, 7.605, 4.419], [4.414, 9.71, 4.627], [8.963, 3.159, 3.581], [4.295, 9.424, 7.457], [6.337, 4.729, 2.973], [8.404, 4.538, 7.651], [4.016, 7.434, 2.861], [1.589, 1.014, 6.632], [3.461, 3.822, 6.499], [1.006, 6.062, 5.975], [8.061, 4.545, 0.504], [2.337, 6.549, 8.348], [6.775, 1.973, 7.03], [3.623, 0.658, 0.875], [1.565, 9.32, 8.413], [6.213, 0.373, 9.815]], "Zn": [[0.357, 9.567, 4.112], [8.282, 8.448, 0.951], [7.862, 4.44, 4.376], [4.666, 4.749, 9.882], [7.396, 0.268, 2.366], [0.209, 0.181, 7.608], [3.01, 3.2, 4.669], [5.259, 3.18, 2.436], [0.813, 7.93, 6.784], [7.62, 3.811, 9.449], [5.532, 1.903, 10.684], [10.469, 2.795, 9.977], [5.964, 7.729, 9.608], [3.228, 8.207, 8.493], [5.32, 3.188, 6.698], [5.368, 8.791, 3.187], [5.081, 10.053, 0.515], [0.931, 8.145, 1.536], [6.777, 5.758, 1.417], [8.281, 2.917, 1.792], [0.233, 2.195, 5.622], [3.902, 7.245, 0.967], [8.632, 2.433, 7.302], [2.696, 7.897, 4.303], [2.602, 1.193, 2.514], [0.193, 5.91, 4.211], [2.82, 5.637, 6.611], [10.662, 0.418, 1.394], [0.031, 8.601, 9.493]]}}, "run_times": ["r²SCAN response to a field in our DFT code, 4 runs (99 to 101 atoms): 27 to 29 s each on one H100."]}